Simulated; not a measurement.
{"formula": "TlCoAsCl6", "space_group": "P312", "property": "relaxed structure and formation energy", "method": {"name": "r²SCAN+U+rVV10 (U = 2.3 eV on Co)", "program": "our DFT code", "known_error": "On oxides and halides with a U in our tests, it missed measured formation enthalpies by 0.03 eV per atom and volumes by 2% on average. Its competing phases and elements may have used any of our builds. Put on one zero, their energies agreed within 0.13 meV per atom in nine of ten, but about one magnetic run in fifty ended in another state."}, "notes": ["A learned potential took the relaxation's first steps, and DFT finished it. No distortion of lower symmetry was looked for, except any that an order of spins or orbitals brings, so the crystal may be unstable against one.", "The values with spin–orbit coupling rest on a further run, with no atom moved and the spins started along c. All the others leave it out. In our tests on six compounds, our DFT code and VASP differed by 0.01 eV per atom on average in the coupling's effect on the formation energy.", "The hull is built from a list of measured and predicted phases of these elements, in the same method. Most of those were relaxed by a learned potential and then loosely by DFT, which in a few left the potential's cell as it was.", "The energies of the metals with a U, and of O₂, F₂ and Cl₂, each have a shift that is fitted to measured formation enthalpies.", "The formation energy is relative to hcp Tl, Co's fitted energy, grey As and Cl₂'s fitted energy.", "Our list of phases has no other structure of this formula, so none was compared.", "In our tests on five chlorides and bromides, the gap in r²SCAN with a U was up to 1.5 eV too narrow.", "r²SCAN+U+rVV10 can choose the wrong magnetic order, or give one to a crystal that really has none."], "caution": "Some of these results are doubtful; see the notes after them.", "values": {"formation_energy_eV_per_atom": -0.91, "energy_above_hull_meV_per_atom": 75, "band_gap_eV": 2.5, "gap_is_direct": false, "least_direct_gap_eV": 2.74, "density_g_per_cm3": 3.68, "volume_Å3_per_atom": 27.6, "magnetic_order": "ferromagnetic", "kind_of_order_is_decided_in_this_method": false, "net_moment_μB_per_formula_unit": 3.0, "formation_energy_with_spin_orbit_eV_per_atom": -0.889, "band_gap_with_spin_orbit_eV": 2.49, "dimensions_of_bonding": 3, "is_polar": false, "nearest_neighbours_Å": {"Co–Cl": 2.45, "As–Cl": 2.5, "Tl–Cl": 3.14}, "neighbours": {"Tl": "6 Cl at 3.14 Å [TlCl₆ octahedron, angles 80 to 101°]", "Co": "6 Cl at 2.45 Å [CoCl₆ octahedron, angles 85 to 95°]", "As": "6 Cl at 2.50 Å [AsCl₆ octahedron, angles 83 to 95°]", "Cl": "1 Co at 2.45 Å, 1 As at 2.50 Å (Co–Cl–As 96°) and 1 Tl at 3.14 Å"}, "lowest_mixture_of_other_formulas": [{"formula": "TlCoCl3", "space_group": "Pnma", "share_of_atoms": 0.556, "formation_energy_eV_per_atom": -1.117, "structure_is_by_analogy": true}, {"formula": "AsCl3", "space_group": "P2_12_12_1", "share_of_atoms": 0.444, "formation_energy_eV_per_atom": -0.821, "structure_is_from": "the Materials Project"}], "energy_above_that_mixture_meV_per_atom": 75}, "structure": {"cell": {"a": 6.386, "c": 7.035}, "sites": [["Tl", "1a", 0, 0, 0], ["Co", "1d", "1/3", "2/3", 0.5], ["As", "1f", "2/3", "1/3", 0.5], ["Cl", "6l", 0.0058, 0.3668, 0.6998]], "relaxed_in": "r²SCAN+U+rVV10 (U = 2.3 eV on Co)", "before_relaxation": {"source": "a calculated one from the Alexandria database", "space_group": "P312", "cell": {"a": 6.483, "c": 7.174}, "sites": [["Tl", "1a", 0, 0, 0], ["Co", "1d", "1/3", "2/3", 0.5], ["As", "1f", "2/3", "1/3", 0.5], ["Cl", "6l", 0.0088, 0.3778, 0.6972]]}}, "notes_on_the_results": {"notes": ["Another state ties with parallel spins, which are shown by convention.", "The lowest orders that were compared lie within 1 meV per magnetic atom of each other, so in this method the crystal would order only below about 10 K, if at all, unless other pairs of spins couple more strongly.", "Through its 6 Cl, Tl shares corners with 6 Co and 6 As. Through its 6 Cl, Co shares edges with 3 As, and corners with 6 Tl. Through its 6 Cl, As shares edges with 3 Co, and corners with 6 Tl.", "The magnetic order is undecided, since the lowest states are too close to rank with confidence.", "The gap depends on the order: in r²SCAN+U+rVV10 and on the same k-points, another state, with opposed spins and no net moment, has a gap that is 0.06 eV wider.", "Occupations of the d shells' natural orbitals, out of 1 for each spin, with U = 2.3 eV on Co: Co, majority 1.00 × 5 and minority 0.99 × 2, 0.13 × 2, 0.04.", "The electrons with a U may settle in several states, and this is the lowest that a search found in this cell.", "The band gap runs from the top of the valence bands at Γ in the majority spin to the bottom of the conduction bands at a point near k = (0.66, −0.33, 0.22) in the other. The least direct gap within one spin lies at a point near k = (0.29, 0, 0). Here k is in the reciprocal axes of the conventional cell."]}, "run_times": {"relaxation_and_ground_state": ["The learned potential PET-OMat, first guess at the structure, which DFT may not use (9 atoms): 11 s on 4 vCPUs (AMD EPYC).", "Our DFT code, r²SCAN+U+rVV10 single point, 11 runs: from 8 s (9 atoms, 3×3×3 k-mesh, light settings) to 49 s (9 atoms, 4×4×4 k-mesh, spin-polarised) on 4 vCPUs (Intel Xeon), summing to 4.0 min.", "Our DFT code, r²SCAN+U+rVV10 search for the lowest filling of the orbitals, 2 runs (9 atoms, 12 k-points, spin-polarised, light settings): 23 to 55 s each on 4 vCPUs (Intel Xeon).", "Our DFT code, r²SCAN+U+rVV10 relaxation, 3 runs (spin-polarised): from 19 s (18 atoms, 96 k-points, 2 steps) to 30 s (9 atoms, 192 k-points, 2 steps) on 16 vCPUs (Intel Xeon), summing to 69 s.", "Our DFT code, r²SCAN+U+rVV10 single point with band energies, 2 runs (9 atoms, 192 k-points, spin-polarised): 23 s (bands at 56 k-points) and 26 s (bands at 27 k-points) on 16 vCPUs (Intel Xeon).", "Our DFT code, r²SCAN+U+rVV10 single point with band energies (9 atoms, 3×3×3 k-mesh, bands at 19 k-points, spin-polarised): 55 s on 4 vCPUs (Intel Xeon).", "Our DFT code, r²SCAN+U+rVV10+SOC single point with band energies (9 atoms, 3×3×3 k-mesh, bands at 19 k-points): 16 s on 16 vCPUs (Intel Xeon).", "Together these used 61 vCPU-minutes."]}}